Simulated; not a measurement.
{"formula": "Cs2CoI5", "space_group": "I4mm", "property": "magnetic ground state among collinear orders", "method": {"name": "r²SCAN+U+rVV10 (U = 2.3 eV on Co)", "program": "dft", "known_error": "On oxides and halides with a U in our tests, it told rightly whether a magnet has a net moment or is an antiferromagnet in 158 of 184, missed measured ordered moments by 0.3 μB on average, and gave an order to 10 of 11 that really have none. Its competing phases and elements may have used any of our builds. Put on one zero, their energies agreed within 0.13 meV per atom in nine of ten, but about one magnetic run in fifty ended in another state."}, "notes": ["The moments are spins alone, and a site's is that within a sphere whose radius is about 0.4 of its atom's shortest bond.", "A label such as I1 counts that element's sites, in the structure's order.", "The values with spin–orbit coupling rest on a further run, with no atom moved and the spins started along c. All the others leave it out.", "In our tests on five chlorides and bromides, the gap in r²SCAN with a U was up to 1.5 eV too narrow.", "With spin–orbit coupling a gap in r²SCAN+U+rVV10 is usually too narrow, so it needn't be nearer the real one than the gap without."], "caution": "Some of these results are doubtful; see the notes after them.", "values": {"magnetic_order": "ferromagnetic", "kind_of_order_is_decided_in_this_method": true, "net_moment_μB_per_formula_unit": 2.0, "magnetisation_T": 0.065, "site_moments_μB": {"Co": 2.4, "I1": -0.06, "I2": -0.06}, "with_spin_orbit": {"sizes_of_spin_moments_μB": {"Co": 2.41}, "net_spin_moment_μB_per_formula_unit": 2.07}, "without_it_on_the_same_k_points": {"sizes_of_spin_moments_μB": {"Co": 2.4}, "net_spin_moment_μB_per_formula_unit": 2.0}, "list_of_orders": [{"order": "parallel spins", "energy_meV_per_magnetic_atom": 0}, {"order": "spins opposed in 1/4 of the Co–Co pairs at 7.86 Å", "energy_meV_per_magnetic_atom": 7.3}, {"order": "spins opposed in half of the Co–Co pairs at 7.86 Å", "energy_meV_per_magnetic_atom": 15.4}, {"order": "spins opposed in all of the Co–Co pairs at 7.86 Å", "energy_meV_per_magnetic_atom": 23}]}, "structure": {"cell": {"a": 8.278, "c": 10.48}, "sites": [["Cs", "4b", 0, 0.5, 0], ["Co", "2a", 0, 0, 0.2061], ["I", "2a", 0, 0, 0.9489], ["I", "8c", 0.2251, 0.2251, 0.2515]], "relaxed_in": "r²SCAN+U+rVV10 (U = 2.3 eV on Co)", "starting_structure": "a guess, made by putting other elements into a known structure and scaling its cell"}, "ground_state": {"method": "r²SCAN+U+rVV10", "program": "dft", "energy_above_hull_meV_per_atom": 97}, "notes_on_the_results": {"notes": ["By their coarse meshes of k-points, the list's energies can be several meV off.", "This is the lowest state found from five collinear starts. The list's distances and energies, per Co, are from rougher runs with fewer k-points, on the structure relaxed from parallel spins. With the two compared states relaxed and with the full k-points, the best other state of short period (spins opposed in half of the pairs at 7.86 Å) lies 14.4 meV per Co higher. An order that turns over less often, as with two layers up and two down, or unevenly, as with one spin in four, lies closer to parallel spins, at +6.8 meV per Co with the full k-points, but isn't counted as the best other state. The list leaves out the state without moments, which lies at +1177.", "The electrons with a U may settle in several states, and this is the lowest that a search found in this cell. The orbitals with a U have less symmetry than the starting structure, and the atoms were free to follow. A run that starts from free atoms' orbitals, with high parallel spins, ends instead in another insulating state. That lies 37 meV per atom above the lowest state that a search of the orbitals finds, with both on a starting guess that a learned potential had relaxed and DFT hadn't."]}}